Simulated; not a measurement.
{"formula": "ScCrTeO6", "space_group": "P-31c", "property": "orbital make-up of the electronic states", "method": {"name": "r²SCAN+U (U = 1 eV on Cr), with Löwdin's projections of the states", "program": "our DFT code", "known_error": "In our tests on eleven compounds of Cr to Ni, VASP's U, which acts on other orbitals than our DFT code's, gave the d states 1 to 9 points more of the valence edge, in one made the lowest empty state another band's, and moved the d states' centre up by up to 0.4 eV and the anion's p down by up to 0.6 in the five where those were compared, while another choice of orbitals often changes a share by 10 to 60% of itself."}, "notes": ["Our DFT code projects the states on free atoms' orbitals, made orthogonal by Löwdin's method, and our own script averages over energy, so counts and shares are approximate.", "A shell's centre is the mean energy of the middle 80% of its filled states, over all its element's atoms, and its marks are the means around their 10% and 90% points. Its count includes its share of the bonds, so a formally empty shell has one too.", "What a shell has below the lowest energy that is counted, as in the 2s bands of N, O and F, is left out, so its count can be short.", "Energies are from the valence-band top, and states are counted down to −12 eV, or −17 for Te 5s. A shell may have gaps between its marks, so its centre is a mean and needn't be a level. Weight in a distant band can pull a mark far out, and the centre too.", "The U lowers the filled states of the shell that it acts on and raises the empty ones, so these figures depend on its size.", "The shares of the highest filled and the lowest empty state are means over any states that are degenerate with them. Those within 0.3 eV can differ, since a flatter band nearby can outweigh that state.", "The rest of the states lies in shells that aren't named, such as most elements' outer s, or in no orbital, as between the atoms. Most metals' empty p shells aren't projected on, so their neighbours' counts and shares take in part of that weight.", "The d shell of Sc is wide enough to take in part of the neighbours' states, so its weight in the filled states can be too high.", "These states are calculated without spin–orbit coupling, which would split Te 5p.", "The remaining notes are on the crystal's structure and ground state.", "In our tests on oxides, the gap in r²SCAN with a U missed measured ones by 0.5 eV on average, and was about as often too wide as too narrow.", "r²SCAN+U can choose the wrong magnetic order, or give one to a crystal that really has none."], "values": {"filled_shells": {"Sc 3d": {"electrons_per_atom": 1.1, "centre_eV": -3.82, "lower_mark_eV": -6.5, "upper_mark_eV": -1.5}, "Cr 3d": {"electrons_per_atom": 4.1, "centre_eV": -2.08, "lower_mark_eV": -5.3, "upper_mark_eV": -0.2}, "Te 5s": {"electrons_per_atom": 0.7, "centre_eV": -10.12, "lower_mark_eV": -10.3, "upper_mark_eV": -7.5}, "Te 5p": {"electrons_per_atom": 1.2, "centre_eV": -6.29, "lower_mark_eV": -6.7, "upper_mark_eV": -4.5}, "O 2p": {"electrons_per_atom": 5.0, "centre_eV": -3.38, "lower_mark_eV": -6.3, "upper_mark_eV": -1.4}}, "shares_within_0.3_eV_of_the_valence_band_top_percent": {"Cr 3d": 53, "O 2p": 43, "Sc 3d": 1, "Te 5s": 1, "Te 5p": 1, "the rest": 2}, "shares_within_0.3_eV_of_the_conduction_band_bottom_percent": {"Sc 3d": 38, "O 2p": 22, "Te 5s": 22, "Cr 3d": 12, "the rest": 4}, "shares_of_the_highest_filled_state_percent": {"Cr 3d": 49, "O 2p": 48, "Sc 3d": 1, "the rest": 2}, "shares_of_the_lowest_empty_state_percent": {"Sc 3d": 44, "Te 5s": 22, "O 2p": 20, "Cr 3d": 11, "the rest": 4}}, "structure": {"cell": {"a": 5.056, "c": 9.101}, "sites": [["Sc", "2b", 0, 0, 0], ["Cr", "2c", "1/3", "2/3", 0.25], ["Te", "2d", "2/3", "1/3", 0.25], ["O", "12i", 0.0085, 0.3537, 0.6341]], "relaxed_in": "r²SCAN+U (U = 1 eV on Cr)", "starting_structure": "a calculated one from the Open Quantum Materials Database"}, "ground_state": {"method": "r²SCAN+U", "program": "our DFT code", "energy_above_hull_meV_per_atom": 21, "magnetic_order": "antiferromagnetic"}, "run_times": {"this_property": ["Our DFT code, r²SCAN+U single point with density of states (36 atoms, 45 k-points, 462-point k-mesh for the density of states, spin-polarised): 1.8 min on 16 vCPUs (AMD EPYC)."]}}